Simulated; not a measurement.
{"formula": "CaNbO3", "space_group": "Pnma", "property": "optical response and colour of a metal", "method": {"name": "r²SCAN", "program": "dft", "known_error": "In our tests on 21 metals, its reflectance near 633 nm missed the measured one by 4 percentage points in the median, but by 19 to 28 in copper, TiN and AuAl₂, and in an earlier test by 38 in VN."}, "notes": ["The spectrum is that of independent particles, without local fields or spin–orbit coupling. The free electrons' damping isn't calculated, but taken as 0.1 eV. The transitions between bands are smeared by 0.1 eV, and their lifetimes, which would smooth peaks and dips, are left out.", "A reflectance is a flat surface's at normal incidence, and the colour is that of its mirror reflection in daylight. They and ε are means over polarisations. The film is free-standing and has that mean ε, and the sunlight is AM1.5G. The sphere is far smaller than the wavelength, and a value for a range is a mean over photon energy. The dip is the lowest clear local minimum from 390 to 750 nm, and its place is only rough.", "Correlation, which makes the electrons of a narrow d band heavier, is left out, so the real plasma energies are probably lower.", "The lowest plasmon is taken as the first energy at which ε₁ rises through zero with an ε₂ under 2, or under 5 if that zero is sharp. The strongest peak of energy loss can lie far higher."], "values": {"unscreened_plasma_energy_of_free_electrons_eV": 4.05, "least_unscreened_plasma_energy_over_polarisations_eV": 3.87, "polarisation_of_plasmon_and_onset": "none, as they are those of the mean ε", "lowest_plasmon_eV": 2.09, "interband_onset_eV": null, "width_of_clear_window_above_plasmon_eV": 2.73, "reflectance_percent": {"450 nm": 5, "550 nm": 3, "633 nm": 43, "650 nm": 49}, "permittivity_at_633_nm": {"ε1": -0.64, "ε2": 0.64}, "dip_in_reflectance": {"wavelength_nm": 520, "reflectance_percent": 1}, "interband_ε2": {"0.5 eV": 5.6, "0.75 eV": 2.2, "1 eV": 1.5, "1.25 eV": 1.2, "1.5 eV": 1.0, "2 eV": 0.38, "3 eV": 0.1, "5 eV": 1.8}, "plasmonic_quality_−ε1/ε2_at_633_nm": 1.0, "colour_CIELAB": {"L*": 40, "a*": 53, "b*": 24, "C*": 58}, "sunlight_absorbed_by_an_opaque_piece_percent": 48, "daylight_through_a_10_nm_film_percent": 96, "width_of_hyperbolic_range_eV": 0.0, "absorption_of_a_small_sphere_in_water_um2_per_um3": {"400 to 700 nm": 7.1, "700 to 1350 nm": 45}, "mean_interband_ε2_from_800_to_2500_nm": 1.9}, "structure": {"cell": {"a": 5.654, "b": 7.871, "c": 5.494}, "sites": [["Ca", "4c", 0.0516, 0.25, 0.4904], ["Nb", "4a", 0, 0, 0], ["O", "4c", 0.4748, 0.25, 0.5842], ["O", "8d", 0.2043, 0.5445, 0.6999]], "relaxed_in": "r²SCAN", "starting_structure": "a calculated one from the Materials Project"}, "ground_state": {"method": "r²SCAN", "program": "dft", "energy_above_hull_meV_per_atom": 62, "magnetic_order": "none"}, "notes_on_the_results": {"notes": ["The free electrons' plasma energy is 4.05 eV (4.2 along a, 4.0 along b and 3.9 along c). With the transitions between bands, the lowest plasmon lies at 2.09 eV, where the mean ε₁ rises through zero and ε₂, with the free electrons' part, is 0.47. By axis, the lowest plasmons are: 2.16 eV along a, 2.13 eV along b and 1.97 eV along c.", "Up to 8 eV, the mean ε₂ of the transitions between bands has local peaks of 0.97 at 3.6 eV and 6.9 at 6.1 eV. It is already over 1 at 0.3 eV, the lowest energy that is looked at, so no onset is given. But it falls under 1 higher up. Counting only energies below 5 eV, it stays there longest from 1.50 eV, and that stretch ends at 4.81 eV. It stays under 1 from the plasmon up to 4.81 eV, which is a clear window of 2.73 eV.", "At 633 nm, by axis, ε is −1.0 + 0.67i along a, −0.88 + 0.60i along b and −0.03 + 0.64i along c. Depending on the polarisation, it reflects 55% along a, 55% along b and 20% along c, a contrast of 36 points by the unrounded values.", "Between 0.5 and 5 eV, a small sphere of it in water absorbs with its most prominent peak at 1.61 eV, where its cross-section for each volume is 110 μm² per μm³ and ε is −3.5 + 1.2i for the polarisation that absorbs most. The sphere's plasmon needs ε₁ near −3.5 and a small ε₂.", "From 6.47 eV to 6.68 eV, ε₁ is negative for one polarisation and positive for another, and that is the widest of several such stretches. But to count as hyperbolic it has to be larger in size than ε₂ in both, and no such range is 0.05 eV wide. Within that stretch it comes nearest at 6.60 eV, where ε is −0.44 + 3.9i along a, 1.0 + 4.6i along b and 1.2 + 4.0i along c."]}, "run_times": {"this_property": ["r²SCAN single point with independent-particle optics (20 atoms, 240 k-points, 119 empty bands): 73 min on 16 vCPUs (Intel Xeon)."]}}